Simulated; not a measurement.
{"formula": "CaZrCl6", "space_group": "C2/m", "property": "effective masses", "method": {"name": "r²SCAN+rVV10 without spin–orbit coupling or phonons, as the bare bands' conductivity masses, averaged over each edge's carriers at 300 K", "program": "The DFT code and BoltzTraP2 26.3.1", "known_error": "We have no test on bands as narrow as its holes', whose masses depend strongly on the functional, and whose real carriers often hop as small polarons, while in our tests the electrons' masses of 12 semiconductors were 8% off HSE06's."}, "notes": ["A carrier's mass is the harmonic mean over directions.", "The distance to the next band is the least at one k-point, among the states within 0.1 eV of the edge.", "Coordinates of k are in the reciprocal axes of the conventional cell.", "The remaining notes are on the crystal's structure and ground state.", "The gap of a halide in r²SCAN+rVV10 is typically 25 to 35% too narrow, by our tests."], "caution": "The crystal's structure or ground state is in some doubt; see the notes after the results.", "structure": {"cell": {"a": 6.51, "b": 10.834, "c": 6.433, "beta": 106.38}, "sites": [["Ca", "2a", 0, 0, 0], ["Zr", "2d", 0, 0.5, 0.5], ["Cl", "4i", 0.2519, 0, 0.7264], ["Cl", "8j", 0.2204, 0.3399, 0.7363]], "relaxed_in": "r²SCAN+rVV10", "starting_structure": "a calculated one from the Alexandria database"}, "values": {"electron_mass_mₑ": 1.9, "electron_masses_by_direction_mₑ": {"along [101]": 1.1, "along b": 2.1, "at 2° from [10−1]": 6.9}, "electron_mass_within_layers_mₑ": 1.9, "electron_density_of_states_mass_mₑ": 2.7, "effective_density_of_conduction_states_at_300_K_per_cm3": 1.1e+20, "conduction_bottom_at": "zone-boundary point k = (0, 1, 0)", "distance_to_the_next_conduction_band_eV": 0.06, "hole_mass_mₑ": 4.0, "hole_masses_by_direction_mₑ": {"at 8° from [10−1]": 2.2, "at 7° from [101]": 5.2, "along b": 9.1}, "hole_mass_within_layers_mₑ": 3.1, "hole_density_of_states_mass_mₑ": 5.9, "effective_density_of_valence_states_at_300_K_per_cm3": 3.6e+20, "valence_top_at": "near k = (0.6, 0, −0.59)", "distance_to_the_next_valence_band_eV": 0.03}, "ground_state": {"method": "r²SCAN+rVV10", "program": "dft", "energy_above_hull_meV_per_atom": 15, "magnetic_order": "none"}, "notes_on_the_results": {"notes": ["The remaining notes are on the crystal's structure and ground state.", "Another structure of this formula, one from Alexandria in space group R-3, lies 10 meV per atom below the crystal."]}, "run_times": {"this_property": ["r²SCAN+rVV10 single point with band energies, 2 runs (8 atoms, 45 k-points): 5 s (bands at 1 k-point) and 30 s (bands at 75 k-points) on 4 vCPUs.", "r²SCAN+rVV10 single point with band energies, 4 runs (8 atoms, 45 k-points): from 8 s (bands at 289 k-points) to 10 s (bands at 255 k-points) on 16 vCPUs (AMD EPYC), summing to 34 s.", "BoltzTraP2, band interpolation and Boltzmann transport (8 atoms, 8 bands, 583 irreducible k-points): 8 s on 4 vCPUs (AMD EPYC).", "Together these used 12 vCPU-minutes."]}}